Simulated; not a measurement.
{"material": "amorphous Ge₈S₈₃Se₉", "nominal_atomic_percent": {"Ge": 8.0, "S": 83.0, "Se": 9.0}, "how_its_cells_were_made": "A learned potential (a NEP) cooled 6 melts of about 100 atoms (starting temperature 1200 K) at 0.7 K/ps, under 0.3 GPa, and another, PET-MAD, annealed them. VASP, in r²SCAN+rVV10 without spin, then relaxed each glass's atoms and volume at 0 K. The melts were cooled under a load, which was chosen to bring six trial glasses near their measured densities. So fast a quench leaves more disorder than a real glass has, and the composition may really crystallise or unmix.", "cells": 6, "density": {"method": "The volume that VASP's r²SCAN+rVV10 gave after the learned potential's quench.", "known_error": "It was about 4% under the measured density in 32 chalcogenide glasses and films.", "g_per_cm3": 2.4}, "thermal_conductivity": {"method": "Calculated by the harmonic theory of Allen and Feldman, in r²SCAN+rVV10 without spin, by our plane-wave PAW DFT code. That relaxed each cell's atoms again at its volume, to 0.003 eV/Å, and found its force constants by perturbation theory, at 300 eV and Γ. They were interpolated to 4×4×4 wavevectors, with the long-ranged forces of the Born charges. Those forces are left out in cell 6, where the filled and empty levels at that k-point, which may be a defect's, lie within 0.5 eV, and the levels there are smeared by 0.05 eV. A mode's diffusivity sums its couplings to the others by the heat flux, and we gave that sum's delta function a Gaussian's standard deviation of 0.58 to 0.63 meV, which is four spacings of the lower half of the modes. The modes have Bose–Einstein statistics, and the structure is frozen at every temperature. Anharmonicity, the long free paths of sound waves, any electrons' heat and a film's interfaces are left out.", "known_error": "It usually reads low, and it failed its check on changes. For about 35 chalcogenide glasses and films at room temperature, it gave a median of about 0.75 of the measured value, and 0.6 to 1.15 for eight in ten. Most bulk selenides read about 0.7, as did Ge₂Sb₂Te₅, the best-measured film, while one laboratory's films and two Te-rich glasses mostly read high. It followed the changes among bulk Ge–Ga–Se glasses, but among like tellurides it did worse than assuming none. Other temperatures are unchecked, and many such glasses soften or crystallise below 600 K.", "numerical_tests": "In tests on about ten chalcogenide cells, another k-point moved the value at 300 K by up to 4%, and the recommended 500 eV by about 1% at most. Leaving out the Born charges' forces lowered it by 2 to 6%. VASP's force constants, with our own sum, gave 7% more in one cell. Twice the atoms moved GeSe₂'s by −1 ± 3%.", "cautions": ["Some of these results are doubtful; see the notes after them."], "at_300_k_w_per_m_k": 0.149, "its_standard_error_over_the_cells": 0.004, "by_cell_at_300_k_w_per_m_k": {"1": 0.165, "2": 0.147, "3": 0.149, "4": 0.137, "5": 0.141, "6": 0.155}, "thermal_diffusivity_at_300_k_mm2_per_s": 0.111, "by_temperature_w_per_m_k": {"100 K": 0.132, "150 K": 0.141, "200 K": 0.145, "250 K": 0.147, "300 K": 0.149, "400 K": 0.15, "500 K": 0.151, "600 K": 0.151}, "notes_on_the_results": {"cautions": ["In cell 6, some interpolated modes away from Γ are imaginary, and are left out."]}}, "minimum_thermal_conductivity": {"method": "Cahill and Pohl's formula, for comparison, with the speeds of sound from Voigt's averages of VASP's r²SCAN+rVV10 elastic constants. For those a learned potential proposed how the ions follow a strain.", "known_error": "It reads high. For about 35 chalcogenides, the value at 300 K was a median 1.3 times the measured one, and 1.1 to 2.1 for eight in ten. Such cells' Young's moduli average about 14% under the measured ones, so the speeds are probably a little low.", "longitudinal_and_transverse_speeds_km_per_s": [2.48, 1.3], "at_300_k_w_per_m_k": 0.31, "at_high_temperature_w_per_m_k": 0.31}, "thermodynamics": {"method": "Our harmonic sums over the same r²SCAN+rVV10 modes of our DFT code, at constant volume.", "known_error": "They weren't checked against measurements. They leave out anharmonicity, expansion, the glass transition and the configurational entropy.", "heat_capacity_j_per_g_k": {"100 K": 0.335, "150 K": 0.429, "200 K": 0.491, "250 K": 0.53, "300 K": 0.556, "400 K": 0.586, "500 K": 0.601, "600 K": 0.61}, "vibrational_entropy_at_300_k_j_per_k_and_mole_of_atoms": 33.3, "zero_point_energy_mev_per_atom": 41.4}, "vibrations": {"method": "Our sums over the same harmonic r²SCAN+rVV10 modes and Allen–Feldman diffusivities of our DFT code, with the cells pooled. A participation ratio is 1 where all atoms share a mode's energy equally.", "known_error": "They weren't checked against measurements. In four cells of various glasses, VASP's wavenumbers agreed within about 5 cm⁻¹ (root mean square). So small a cell describes the lowest band poorly, and overstates a localised mode's participation ratio.", "columns": ["per cent of the modes", "their mean diffusivity in mm²/s", "per cent of the conductivity at 300 K", "their mean participation ratio at Γ", "per cent of the infrared intensity at Γ, by the Born charges of cells 1, 2, 3, 4 and 5"], "by_wavenumber_per_cm": {"0 to 50": [12.8, 0.342, 44.3, 0.43, 0.3], "50 to 100": [17.7, 0.183, 32.6, 0.43, 1.4], "100 to 150": [12.1, 0.099, 11.8, 0.33, 3.5], "150 to 200": [10.3, 0.061, 6.0, 0.25, 6.3], "200 to 250": [8.7, 0.022, 1.8, 0.13, 4.5], "250 to 300": [3.6, 0.004, 0.1, 0.06, 1.9], "300 to 350": [5.6, 0.009, 0.4, 0.06, 9.2], "350 to 400": [11.3, 0.024, 2.1, 0.1, 50.9], "400 to 450": [7.3, 0.009, 0.5, 0.07, 14.4], "450 to 500": [9.1, 0.005, 0.3, 0.05, 6.4], "500 to 550": [1.4, 0.001, 0.0, 0.03, 1.0], "550 to 600": [0.2, 0.002, 0.0, 0.03, 0.3], "600 to 650": [0.1, 0.014, 0.0, 0.02, 0.0]}}, "dielectric_response": {"method": "Perturbation theory in r²SCAN+rVV10 by our DFT code, on one shifted k-point, with the ions' part from the harmonic modes at Γ. One soft mode can dominate that part in a cell, so these are medians over cells 1, 2, 3, 4 and 5.", "known_error": "These weren't checked against measurements, and defect levels in a quenched cell's gap can inflate them. In 99 chalcogenide cells the electronic constant was a median 6% above that of a method in VASP, and the static one 9%.", "electronic_dielectric_constant": 4.81, "static_dielectric_constant": 5.42, "mean_born_charges_e": {"Ge": 2.36, "S": -0.25, "Se": 0.16}}, "run_times": ["r²SCAN+rVV10 relaxation, perturbation theory with a field and Allen–Feldman sums in our DFT code, 5 runs (100 atoms): 488 to 552 s each on 16 vCPUs (AMD EPYC).", "r²SCAN+rVV10 relaxation, perturbation theory and Allen–Feldman sums in our DFT code (100 atoms): 617 s on 16 vCPUs (AMD EPYC)."]}